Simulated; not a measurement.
{"material": "amorphous SiO₂/largely crystalline HfO₂ with an oxide layer of 75% Sr and 25% La", "family": "dipole layers between amorphous silica and largely crystalline hafnia", "design": {"dopant": "La", "codopant": "Sr", "share": 75}, "added_cations_1e14_per_cm2": {"La": 1.81, "Sr": 5.44}, "method": "Learned potentials made this structure. NEP89 quenched the two films, and PET-MAD relaxed them, and then, with every mass set to 25 u, melted the middle of the stack at 5000 K, held it at 3200 K for 4.5 ps, cooled it to 1400 K in 9 ps and then to 100 K, and relaxed it. r²SCAN at 500 eV (PAW, Γ point, dipole correction) then relaxed it for up to 12 steps, towards 0.12 eV/Å. Atoms tagged 0 stayed where the potentials put them, and those tagged 2 moved as one body. The undoped stacks' and crystalline oxides' values were calculated beforehand in the DFT code, with the same PAW files. A threshold shift is the vacuum step of a blank, which is the same stack with a layer of HfO₂, less this stack's.", "check_against_measurements": "This method missed its check: for six elements, differences between mean shifts were 0.32 V off, where 0.25 was allowed and predicting no change gives 0.44. That supports a large change's direction, and not its size. The other quantities are unchecked. Measured with Sr alone, in other stacks: the most negative of five caps of unknown dose (Kirsch et al., Applied Physics Letters, 2008), whose shifts were 0.25 to 0.6 V in size (Sivasubramani et al., VLSI Symposium 2007).", "limits": "There is no silicon channel, gate metal or fixed charge, and the layer was put at the interface by hand. The potentials have no explicit long-range electrostatics. PET-MAD's energies favour large dipoles more than r²SCAN's do, so it probably exaggerates differences between layers. The slab's free faces can set its gap. The melt's height is fixed by an assumed volume for each oxide, which the added thickness mostly repeats.", "note": "This is one small glass. Its step scatters from glass to glass by 0.6 to 1.2 V, depending on the layer, so only the mean of many is a prediction. A state's shares are as the DFT code divides it among the atoms, and another division would give other shares.", "zero_of_the_shifts": "The blank only adds HfO₂ to HfO₂, which should shift nothing, yet its vacuum step lies 0.26 ± 0.05 V from that of the stack with no layer, for an unknown cause. So the zero of these shifts is unsure by about that much, and those from the blank were mostly more negative than the measured ones.", "threshold_shift_of_all_cells_V": {"mean": -1.017, "standard_error": 0.077, "cells": 128, "mean_from_the_stack_with_no_layer": -0.752}, "r2SCAN": {"vacuum_step_hafnia_less_silica_eV": -0.61, "slab_gap_eV": 3.513, "highest_filled_state_shares": {"Si": 0.0, "O": 0.91, "Hf": 0.01, "La": 0.0, "Sr": 0.07}, "lowest_empty_state_shares": {"Si": 0.18, "O": 0.62, "Hf": 0.08, "La": 0.05, "Sr": 0.06}, "threshold_shift_V": -1.307, "largest_force_left_eV_per_angstrom": 0.077, "dopants": {"La": {"effective_coordination_number": 4.74, "oxygen_bond_angstrom": 2.345, "share_of_its_oxygens_on_Si": 0.36, "share_of_its_oxygens_on_Hf": 0.73}, "Sr": {"effective_coordination_number": 4.91, "oxygen_bond_angstrom": 2.488, "share_of_its_oxygens_on_Si": 0.29, "share_of_its_oxygens_on_Hf": 0.67}}, "Si_O_Si_bridges": 44, "oxygens_on_one_Si": 8, "O_O_bonds": 0}, "structure_from_the_learned_potentials": {"cell_angstrom": [10.5, 10.5, 29.0], "elements": "Si Si O O Si O Si O O O O O Si O O O Si O O O O Si O O Si O O O O O Si O O O O O O Si O O Si O O O Si O O O O O O Si O Si O O O Si O Si Si O Si Si Si Si Si O Si O Si O O O O Hf O Hf O O Hf O O Hf Hf Hf O Hf Hf O Hf O O O O O O O O Hf Hf O O O Hf Hf O Hf O O O O O Hf O O Hf Hf O O O Hf O O O O O Hf O O O Hf Hf O O O O Hf Hf Hf O O O O La Sr O O O O Sr Sr La O O Sr Sr O O O Sr", "tags": "11101100101010010100111100111001100011101110011100100000011110100000011022212222111112112111122221212221221222112112221111211121112221221121212111111111111111111", "positions_angstrom": [[10.068, 8.215, 11.412], [7.398, 2.656, 11.171], [9.639, 7.649, 9.971], [8.092, 8.083, 7.768], [0.218, 2.788, 9.107], [8.94, 8.086, 12.528], [3.524, 4.917, 7.793], [3.116, 3.634, 6.848], [1.895, 0.379, 10.207], [4.098, 6.416, 5.301], [3.243, 2.564, 10.935], [0.769, 2.7, 5.872], [0.578, 0.694, 11.078], [2.774, 8.664, 6.271], [2.64, 6.227, 7.434], [7.543, 1.704, 9.833], [5.498, 5.743, 5.933], [0.886, 3.902, 10.182], [1.29, 6.825, 5.345], [4.812, 10.078, 5.865], [2.943, 8.534, 10.297], [2.493, 3.952, 10.532], [4.656, 5.217, 13.675], [4.443, 0.202, 10.763], [6.309, 0.128, 6.059], [5.06, 5.32, 7.44], [3.838, 7.164, 12.184], [2.806, 4.896, 11.818], [3.302, 4.598, 9.32], [6.863, 2.955, 7.502], [2.055, 2.389, 6.828], [5.107, 2.096, 9.129], [1.012, 7.427, 11.809], [10.346, 6.828, 7.686], [1.585, 2.335, 8.386], [8.13, 5.674, 8.78], [1.635, 0.875, 15.053], [8.194, 1.569, 13.788], [5.833, 2.34, 11.666], [6.619, 6.899, 5.877], [0.583, 1.639, 14.069], [8.463, 2.252, 12.292], [7.068, 7.127, 10.759], [3.594, 10.123, 8.3], [2.75, 7.057, 6.04], [10.183, 1.64, 10.093], [5.41, 5.279, 10.959], [9.614, 0.888, 14.305], [6.418, 1.572, 5.3], [9.166, 7.465, 5.445], [7.65, 4.209, 10.794], [3.431, 10.082, 6.694], [10.021, 4.987, 5.935], [7.791, 7.989, 6.16], [2.642, 0.963, 6.33], [6.151, 4.342, 5.326], [6.517, 0.387, 7.644], [2.542, 8.081, 11.809], [0.929, 1.426, 12.472], [3.208, 10.052, 9.852], [4.648, 1.84, 10.654], [9.66, 3.036, 7.855], [7.025, 5.626, 10.261], [9.029, 7.041, 8.607], [10.364, 6.546, 6.075], [6.956, 3.012, 5.869], [6.589, 1.735, 8.53], [8.534, 3.008, 5.473], [9.867, 3.431, 6.28], [0.466, 3.17, 14.484], [4.312, 5.592, 12.137], [7.341, 9.453, 5.607], [6.078, 7.256, 23.694], [8.47, 9.004, 21.687], [3.27, 0.255, 23.641], [5.364, 3.717, 18.184], [5.748, 2.005, 21.883], [9.887, 0.251, 22.172], [6.077, 0.256, 23.694], [3.22, 9.006, 21.684], [4.13, 5.717, 15.613], [9.796, 0.25, 20.04], [4.413, 3.766, 20.036], [5.783, 0.441, 18.391], [2.996, 1.998, 19.61], [7.221, 9.004, 23.271], [9.6, 6.236, 15.121], [8.648, 1.886, 19.452], [4.636, 7.255, 22.167], [5.278, 4.029, 16.201], [3.064, 9.049, 19.181], [4.24, 1.944, 17.972], [9.72, 1.986, 17.823], [5.748, 5.504, 21.882], [3.22, 2.006, 21.685], [0.828, 0.252, 23.697], [3.22, 5.508, 21.685], [4.41, 0.261, 19.99], [8.518, 3.756, 23.646], [8.646, 5.609, 19.474], [1.973, 5.502, 23.272], [6.077, 3.756, 23.696], [0.498, 9.004, 21.884], [7.395, 7.49, 19.288], [7.222, 5.504, 23.272], [1.973, 2.003, 23.272], [1.939, 0.369, 19.267], [7.222, 2.004, 23.272], [0.828, 3.753, 23.7], [3.268, 3.755, 23.64], [6.788, 5.12, 18.614], [4.405, 7.162, 20.05], [8.469, 2.006, 21.688], [5.395, 8.856, 15.762], [6.811, 2.328, 18.538], [3.269, 7.255, 23.643], [9.885, 7.253, 22.172], [4.636, 3.756, 22.168], [3.648, 7.727, 15.306], [9.325, 3.739, 20.059], [7.38, 0.006, 19.42], [2.905, 5.526, 19.627], [0.497, 5.503, 21.885], [4.266, 10.278, 14.947], [1.989, 3.739, 19.1], [2.412, 9.25, 17.321], [0.497, 2.003, 21.887], [5.691, 6.971, 18.495], [5.87, 6.868, 16.478], [6.371, 10.48, 16.555], [0.829, 7.253, 23.697], [1.974, 9.002, 23.271], [9.885, 3.752, 22.173], [0.648, 8.871, 15.376], [8.518, 7.255, 23.647], [8.519, 0.254, 23.645], [9.781, 7.23, 20.076], [8.773, 8.981, 19.533], [4.637, 0.256, 22.169], [2.455, 9.395, 14.862], [5.748, 9.006, 21.881], [9.482, 8.953, 17.686], [8.469, 5.507, 21.687], [6.484, 8.27, 14.238], [6.675, 8.913, 12.177], [0.683, 5.394, 13.655], [10.3, 9.815, 11.281], [9.563, 5.36, 17.802], [2.008, 7.228, 19.173], [2.234, 5.329, 15.756], [7.836, 4.92, 15.907], [8.886, 8.541, 14.91], [0.476, 0.115, 17.276], [7.152, 0.365, 13.521], [4.124, 5.529, 17.998], [5.41, 1.846, 14.955], [0.654, 7.104, 17.016], [4.934, 8.912, 18.096], [2.478, 9.266, 12.87], [7.65, 2.708, 14.769], [0.65, 3.75, 16.93]]}, "structure_after_r2SCAN": {"cell_angstrom": [10.5, 10.5, 29.0], "elements": "Si Si O O Si O Si O O O O O Si O O O Si O O O O Si O O Si O O O O O Si O O O O O O Si O O Si O O O Si O O O O O O Si O Si O O O Si O Si Si O Si Si Si Si Si O Si O Si O O O O Hf O Hf O O Hf O O Hf Hf Hf O Hf Hf O Hf O O O O O O O O Hf Hf O O O Hf Hf O Hf O O O O O Hf O O Hf Hf O O O Hf O O O O O Hf O O O Hf Hf O O O O Hf Hf Hf O O O O La Sr O O O O Sr Sr La O O Sr Sr O O O Sr", "tags": "11101100101010010100111100111001100011101110011100100000011110100000011022212222111112112111122221212221221222112112221111211121112221221121212111111111111111111", "positions_angstrom": [[10.132, 8.133, 11.401], [7.43, 2.599, 11.165], [9.67, 7.619, 9.949], [8.092, 8.083, 7.768], [0.209, 2.746, 9.11], [8.994, 7.974, 12.485], [3.524, 4.917, 7.793], [3.116, 3.634, 6.848], [1.911, 0.327, 10.145], [4.098, 6.416, 5.301], [3.252, 2.513, 10.917], [0.769, 2.7, 5.872], [0.609, 0.613, 11.038], [2.774, 8.664, 6.271], [2.64, 6.227, 7.434], [7.56, 1.673, 9.809], [5.498, 5.743, 5.933], [0.87, 3.842, 10.203], [1.29, 6.825, 5.345], [4.812, 10.078, 5.865], [2.993, 8.474, 10.244], [2.485, 3.89, 10.51], [4.775, 5.028, 13.52], [4.465, 0.167, 10.747], [6.309, 0.128, 6.059], [5.06, 5.32, 7.44], [3.932, 7.052, 12.063], [2.833, 4.832, 11.782], [3.269, 4.565, 9.302], [6.863, 2.955, 7.502], [2.055, 2.389, 6.828], [5.114, 2.095, 9.126], [1.081, 7.329, 11.737], [10.346, 6.828, 7.686], [1.585, 2.335, 8.386], [8.13, 5.674, 8.78], [1.67, 0.653, 15.015], [8.259, 1.37, 13.702], [5.858, 2.291, 11.656], [6.619, 6.899, 5.877], [0.627, 1.418, 14.019], [8.508, 2.156, 12.253], [7.084, 7.03, 10.705], [3.594, 10.123, 8.3], [2.75, 7.057, 6.04], [10.198, 1.562, 10.063], [5.439, 5.163, 10.81], [9.664, 0.642, 14.159], [6.418, 1.572, 5.3], [9.166, 7.465, 5.445], [7.713, 4.148, 10.792], [3.431, 10.082, 6.694], [10.021, 4.987, 5.935], [7.791, 7.989, 6.16], [2.642, 0.963, 6.33], [6.151, 4.342, 5.326], [6.517, 0.387, 7.644], [2.615, 7.968, 11.747], [1.022, 1.311, 12.424], [3.229, 10.004, 9.847], [4.664, 1.803, 10.648], [9.66, 3.036, 7.855], [7.056, 5.537, 10.205], [9.029, 7.041, 8.607], [10.364, 6.546, 6.075], [6.956, 3.012, 5.869], [6.589, 1.735, 8.53], [8.534, 3.008, 5.473], [9.867, 3.431, 6.28], [0.453, 2.948, 14.418], [4.376, 5.478, 12.028], [7.341, 9.453, 5.607], [6.212, 6.818, 23.49], [8.604, 8.567, 21.483], [3.404, -0.183, 23.438], [5.48, 3.318, 17.962], [5.883, 1.568, 21.679], [10.021, -0.186, 21.968], [6.211, -0.182, 23.491], [3.354, 8.569, 21.481], [4.196, 5.396, 15.471], [9.912, -0.18, 19.81], [4.555, 3.343, 19.826], [5.923, 0.045, 18.188], [3.154, 1.587, 19.417], [7.355, 8.567, 23.068], [9.658, 6.04, 14.96], [8.734, 1.473, 19.272], [4.77, 6.818, 21.964], [5.32, 3.678, 15.994], [3.198, 8.654, 19.01], [4.377, 1.532, 17.756], [9.791, 1.602, 17.644], [5.883, 5.067, 21.678], [3.354, 1.569, 21.481], [0.962, -0.186, 23.494], [3.354, 5.071, 21.482], [4.553, -0.155, 19.792], [8.652, 3.319, 23.442], [8.748, 5.187, 19.278], [2.107, 5.065, 23.069], [6.211, 3.319, 23.492], [0.632, 8.566, 21.681], [7.488, 7.058, 19.132], [7.357, 5.067, 23.069], [2.107, 1.565, 23.069], [2.081, -0.04, 19.133], [7.356, 1.567, 23.069], [0.962, 3.316, 23.497], [3.402, 3.317, 23.437], [6.904, 4.718, 18.374], [4.533, 6.727, 19.861], [8.604, 1.569, 21.484], [5.461, 8.508, 15.636], [6.92, 1.924, 18.351], [3.404, 6.818, 23.44], [10.019, 6.815, 21.969], [4.771, 3.319, 21.964], [3.697, 7.408, 15.135], [9.444, 3.319, 19.858], [7.476, -0.401, 19.268], [3.027, 5.124, 19.437], [0.632, 5.066, 21.682], [4.334, 10.008, 14.972], [2.129, 3.321, 18.929], [2.533, 8.888, 17.156], [0.631, 1.566, 21.684], [5.802, 6.565, 18.303], [5.958, 6.507, 16.282], [6.598, 10.022, 16.399], [0.963, 6.815, 23.494], [2.108, 8.564, 23.068], [10.02, 3.315, 21.97], [0.704, 8.61, 15.253], [8.653, 6.818, 23.443], [8.653, -0.184, 23.441], [9.892, 6.802, 19.871], [8.848, 8.552, 19.357], [4.771, -0.181, 21.966], [2.526, 9.133, 14.836], [5.882, 8.568, 21.678], [9.534, 8.544, 17.512], [8.604, 5.07, 21.484], [6.533, 8.025, 14.084], [6.687, 8.789, 12.071], [0.723, 5.159, 13.543], [10.359, 9.729, 11.254], [9.661, 4.973, 17.605], [2.142, 6.825, 18.984], [2.304, 5.004, 15.604], [7.927, 4.674, 15.712], [8.905, 8.335, 14.864], [0.538, -0.266, 17.226], [7.182, 0.215, 13.363], [4.237, 5.135, 17.802], [5.439, 1.562, 14.756], [0.719, 6.75, 16.83], [5.047, 8.51, 17.917], [2.582, 9.134, 12.823], [7.697, 2.438, 14.737], [0.76, 3.364, 16.811]]}, "run_times": ["melt and quench of 2 cells with the learned potential PET-MAD, 64 runs (161 atoms): 2,054 to 5,359 s each on 4 vCPUs (AMD EPYC, Intel Xeon).", "r²SCAN relaxation, 128 runs (161 atoms): 134 to 1,491 s each on 16 vCPUs (AMD EPYC, Intel Xeon).", "HSE06 single point, 4 runs (161 atoms): 350 to 534 s each on 16 vCPUs (AMD EPYC)."]}